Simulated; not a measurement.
{"formula": "Ba4Ta2WO12", "space_group": "R3m", "property": "Pockels effect", "method": {"name": "r²SCAN perturbation theory for χ⁽²⁾, the Raman tensors, the Born charges and the vibrations at Γ, in a clamped cell at 0 K and at low optical frequency", "program": "The DFT code, with our own scripts for combining those by Veithen, Gonze and Ghosez's formula", "known_error": "In our tests on ten bulk crystals with gaps over 1.5 eV in r²SCAN, a main entry was typically 16% from the measured one and 0.6 to 1.3 times it, but three or four times off against films of AlN and GaN, and other entries were rougher."}, "notes": ["r is in Voigt's notation, with x along a and z along c. Symmetry gives the entries that aren't listed, and all change sign in the inverted crystal.", "Each largest value is over all polarisations of the light and directions of the field. The field's sense, which isn't given, is the one that makes r positive, and its parts' signs follow that.", "A field E changes the refractive index n by −n³rE/2.", "The values leave out spin–orbit coupling.", "The remaining notes are on the crystal's structure and ground state.", "In a wide-gap oxide of Ti, V, Nb, Ta, Mo or W, the gap in r²SCAN is typically 0 to 15% below the measured edge of absorption, by our tests.", "With spin–orbit coupling a gap in r²SCAN is usually too narrow, so it needn't be nearer the real one than the gap without."], "structure": {"cell": {"a": 5.779, "c": 28.181}, "sites": [["Ba", "3a", 0, 0, 0], ["Ba", "3a", 0, 0, 0.1505], ["Ba", "3a", 0, 0, 0.4218], ["Ba", "3a", 0, 0, 0.5782], ["Ta", "3a", 0, 0, 0.2883], ["Ta", "3a", 0, 0, 0.7105], ["W", "3a", 0, 0, 0.8671], ["O", "9b", 0.1634, 0.8366, 0.7418], ["O", "9b", 0.1639, 0.8361, 0.3269], ["O", "9b", 0.1654, 0.8346, 0.9137], ["O", "9b", 0.1754, 0.8246, 0.5026]], "relaxed_in": "r²SCAN", "starting_structure": "a guess, made by putting other elements into another crystal's structure, and relaxing or resizing it with learned potentials"}, "values": {"largest_r_pm_per_V": 5.68, "largest_n3r_pm_per_V": 53.0, "largest_n3r_over_the_permittivity_along_the_field_pm_per_V": 0.98, "of_the_largest_r": {"light_polarised": "at θ = 54° from z and φ = −30° from x", "field": "at θ = 84° from z and φ = −30° from x", "electrons_part_pm_per_V": 0.61, "ions_part_pm_per_V": 5.07, "clamped_permittivity_along_the_field": 69.9, "vibrations_that_give_most": [{"frequency_cm-1": 125, "part_pm_per_V": 2.69, "kinetic_energy": "63% on O and 25% on Ba"}, {"frequency_cm-1": 77, "part_pm_per_V": 1.11, "kinetic_energy": "72% on Ba and 18% on O"}, {"frequency_cm-1": 171, "part_pm_per_V": 0.75, "kinetic_energy": "56% on O and 41% on Ta"}]}, "of_the_largest_n3r_over_the_permittivity": {"light_polarised": "at θ = 62° from z and φ = −30° from x", "field": "at θ = 29° from z and φ = −30° from x", "refractive_index": 2.117, "r_pm_per_V": 3.31, "electrons_part_pm_per_V": 0.46, "ions_part_pm_per_V": 2.85, "clamped_permittivity_along_the_field": 32.2, "vibrations_that_give_most": [{"frequency_cm-1": 125, "part_pm_per_V": 1.29, "kinetic_energy": "63% on O and 25% on Ba"}, {"frequency_cm-1": 92, "part_pm_per_V": 1.21, "kinetic_energy": "93% on Ba"}]}, "r_pm_per_V": {"r51": -4.22, "r22": -2.5, "r13": -1.05, "r33": 0.25}, "electrons_parts_pm_per_V": {"r51": -0.42, "r22": -0.31, "r13": -0.38, "r33": 0.44}, "ions_parts_pm_per_V": {"r51": -3.8, "r22": -2.19, "r13": -0.68, "r33": -0.19}, "refractive_indices_for_light_polarised": {"across c": 2.143, "along c": 2.032}}, "ground_state": {"method": "r²SCAN", "program": "dft", "energy_above_hull_meV_per_atom": 0, "magnetic_order": "none"}, "notes_on_the_results": {"notes": ["The electrons' response keeps r²SCAN's own gap, which is about 3.4 eV on its k-mesh, though a mesh can miss the band edges. The cell is clamped, as above its acoustic resonances, so the part that a piezoelectric strain adds is left out.", "The product n³r is largest for about the same light and field as r."]}, "run_times": {"this_property": ["r²SCAN DFPT Raman tensors and χ⁽²⁾ with their ground state (19 atoms, 3×3×3 k-mesh, 4×4×4 k-mesh for the density and further k-points of its own for the field's response): 1.8 min on 16 vCPUs (AMD EPYC).", "r²SCAN DFPT Γ-point phonons, permittivity and Born charges with their ground state (19 atoms, 32 k-points, further k-points of its own for the field's response): 31 s on 16 vCPUs (AMD EPYC).", "Together these used 37 vCPU-minutes."]}}